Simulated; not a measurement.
{"fragment": "CH3CH2I", "formula": "C2H5I", "covered_by": "CO*, 10 in the cell, or 9.8 a nm²", "face": "Ru(0001)", "about": "Part of a network of reactions for the thermal atomic layer deposition of Ru on itself. The slab was cut from the crystal at rev-vdW-DF2's lattice (a = 2.711, c = 4.276 Å), and is 6.4 Å thick, with its lowest 50% of atoms held. In rev-vdW-DF2's tests of this slab with Cl, CO and an adatom, a finer k-mesh than the energies' moved an energy of adsorption by up to 0.01 eV (0.5%), a wider cell (where the site was the same) by 0.01 eV (0.6%), and more held layers by 0.07 eV (3.3%), where the percentages are of those energies' mean size.", "method": "Plane-wave PAW DFT in our DFT code. rev-vdW-DF2 made the structures and vibrations, from starts that learned potentials proposed, and r²SCAN+rVV10, optB88-vdW and RPBE are single points on those structures. optB88-vdW is close kin to rev-vdW-DF2, so their agreement shows little. RPBE has no dispersion, so it binds large fragments too weakly, to the slab and to each other. A star marks what is adsorbed. Energies are electronic, with no zero-point energy unless they say so. PET-MAD ran with D3 dispersion. The slab is Ru64, with its lowest 32 atoms held, in a cell of 1.02 nm² by 25 Å, with a dipole correction. Its k-mesh is 2×2 shifted for structures and 3×3 shifted for energies, which are extrapolated from a Gaussian smearing of 0.2 eV. Each energy had a search for lower electronic states. rev-vdW-DF2's also tested for a magnet, and the other methods have spin only where it found one. In a bond or a structure the slab's atoms are marked (s) and the layer's (l), and z is from the slab's highest atom under the layer alone. Atoms count as bonded within 1.22 times the sum of their covalent radii plus 0.1 Å, and hollows of different stacking aren't told apart. Wavenumbers are with the slab held still, so by the reduced mass the stretch of a bond to one of its atoms is too low, by up to about half where that atom is much the lighter. The layer is held still too, so the stretch of a heavy atom's bond to one of its light atoms can be several times too low. The layer's copies are spectators, and whatever the equation names is added to them. Every structure has that same count, which stay whole on the slab but are arranged anew, and its energy is taken against the layer alone, as its own search arranged it, which needn't be the lowest way. What is added can squeeze the spectators into the rest of a small cell, which can cost more than on a wide face at this coverage. Only a metal atom that is added, bare or in a complex, may bond to spectators, and not if one of its ligands is their like. Any other bond to one counts as another species, and so as another step. Whether such a layer would form, or last at a process's temperature, isn't tested here.", "the_layer_alone_in_rev-vdW-DF2": {"copies_by_their_bonds": {"C to 3 Ru": 7, "C to 1 Ru": 3}}, "known_errors": ["Against 9 binding energies of H, O and small molecules on Ru, Rh and Ir, derived from measurements, the mean absolute error was 0.33 eV (29% of the mean size) in rev-vdW-DF2, 0.49 (43%) in r²SCAN+rVV10, 0.33 (29%) in optB88-vdW and 0.29 (25%) in RPBE. In rev-vdW-DF2, all of them were too strong. RPBE's error is mostly that of NH₃ and two alkanes, which it binds too weakly or not at all. In rev-vdW-DF2, 7 differences between them of over 0.2 eV (0.61 on average) were 25% off, and 100% had the right sign. So rev-vdW-DF2 missed our pass mark (0.2 eV and 25%, with differences under 50% off and 85% right in sign). Trends between faces are barely tested. No measured case had a halogen, a precursor or a large ligand, or was on Mo or a compound.", "That check is of clean faces. Among spectators only two values were checked, water's binding among O on Ru and CO's barrier to burning among O on Rh (with 0.44 of a layer, against the measured 0.5), and the mean absolute error was 0.18 eV (20% of the mean size) in rev-vdW-DF2, 0.33 (37%) in r²SCAN+rVV10, 0.18 (21%) in optB88-vdW and 0.27 (30%) in RPBE. These are too few for a pass.", "A lower arrangement may exist. A fragment that is no step's reactant has seldom had such a start.", "Of 161 random states and tops on covered faces, a search twice as long from another seed found one lower by over 0.1 eV for 29 (18%), by 1.12 eV at most, and only a higher one for 25. It found one for 1 of the 2 that had none.", "In 14 random cases with no spin in the narrower cells, VASP's r²SCAN+rVV10 gave the saddles' heights over their two ends within 0.008 eV of this program's on average (1.0% of their mean size), and 0.04 eV at worst."], "search": "The learned potential PET-MAD relaxed 72 starts, and then 32 changes to the lowest. Another learned potential relaxed the lowest again. DFT relaxed 5 of the proposed structures.", "reaction": "CH3CH2I(g) → CH3CH2I*", "its_energy_eV": {"covered": {"rev-vdW-DF2": -1.37, "r²SCAN+rVV10": -1.6, "optB88-vdW": -1.37, "RPBE": 0.28, "range": "1.88 eV, 163% of their mean size (0.23 eV without RPBE)", "signs": "differ, but only by RPBE's"}, "clean": {"rev-vdW-DF2": -1.43, "r²SCAN+rVV10": -1.64, "optB88-vdW": -1.4, "RPBE": -0.44}}, "rise_from_the_clean_face_eV": {"rev-vdW-DF2": 0.06, "r²SCAN+rVV10": 0.04, "optB88-vdW": 0.03, "RPBE": 0.72, "range": "0.69 eV, 325% of their mean size (0.03 eV without RPBE)", "signs": "too near zero to tell"}, "in_rev-vdW-DF2": {"bonded": "I to 3 Ru", "bonded_on_the_clean_face": "I to 3 Ru", "bonds_to_the_slab_Å": {"I8–Ru(s)": [2.73, 2.74, 3.17]}, "own_bonds_Å": {"C1–H2": 1.1, "C1–H3": 1.1, "C1–H4": 1.1, "C1–C5": 1.5, "C5–H6": 1.1, "C5–H7": 1.09, "C5–I8": 2.26}, "bader_charge_e": 0.45, "bader_charges_e": {"C1": 0.03, "H2": 0.05, "H3": 0.02, "H4": 0.06, "C5": -0.13, "H6": 0.06, "H7": 0.1, "I8": 0.26}, "work_function_eV": {"the_layer_alone": 6.91, "with_it": 5.84}, "wavenumbers_cm-1": "57 75 85 95 108 147 224 238 399 726 909 927 1035 1137 1208 1353 1399 1419 1440 2931 2993 3007 3049 3096", "to_the_nearest_spectators_Å": ["H7–O(l) 2.45", "H6–C(l) 2.64", "I8–O(l) 3.20"], "structure_Å": "C1 0.00 0.00 4.70; H2 -1.04 -0.36 4.73; H3 0.64 -0.63 5.33; H4 0.02 1.02 5.12; C5 0.52 0.11 3.29; H6 -0.12 0.68 2.61; H7 1.58 0.38 3.22; I8 0.54 -1.93 2.32; Ru(s) -0.80 -1.63 -0.06; Ru(s) 0.52 -3.99 -0.09; Ru(s) 1.85 -1.63 -0.06; O(l) 3.11 2.23 2.71; C(l) -2.00 2.18 1.53; O(l) -2.42 -0.76 2.66"}, "run_times": ["a search for a fragment's layers with the learned potential PET-MAD (104 atoms): 2,716 s on 16 vCPUs (AMD EPYC).", "anneals by molecular dynamics, and relaxations with a learned potential, and not DFT (84 atoms): 67 s on one shared H100.", "relaxations with a learned potential, and not DFT, 2 runs (84 to 92 atoms): 2 to 4 s each on one shared H100.", "rev-vdW-DF2 relaxation of a slab in our DFT code, 9 runs (84 to 92 atoms): 60 to 510 s each on 16 vCPUs (AMD EPYC, Intel Xeon).", "rev-vdW-DF2 single point on a slab in our DFT code, with a search for lower electronic states, 4 runs (84 to 92 atoms): 28 to 404 s each on 16 vCPUs (AMD EPYC).", "a search for a fragment's poses with the learned potential PET-MAD (72 atoms): 176 s on 16 vCPUs (AMD EPYC).", "a search for a fragment's poses among spectators with the learned potential PET-MAD (92 atoms): 357 s on 16 vCPUs (Intel Xeon).", "r²SCAN+rVV10 single point on a slab in our DFT code, with a search for lower electronic states, 2 runs (84 to 92 atoms): 243 to 264 s each on 16 vCPUs (AMD EPYC, Intel Xeon).", "optB88-vdW single point on a slab in our DFT code, with a search for lower electronic states, 2 runs (84 to 92 atoms): 161 to 328 s each on 16 vCPUs (Intel Xeon).", "RPBE single point on a slab in our DFT code, with a search for lower electronic states, 2 runs (84 to 92 atoms): 48 to 70 s each on 16 vCPUs (AMD EPYC).", "rev-vdW-DF2 force constants of an adsorbate by finite differences in our DFT code, 2 runs (92 atoms): 866 to 1,054 s each on 16 vCPUs (AMD EPYC, Intel Xeon)."]}